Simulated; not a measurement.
{"formula": "MgRu3Si2", "space_group": "P4/mmm", "property": "relaxed structure and formation energy", "method": {"name": "r²SCAN", "program": "dft", "known_error": "On alloys and other crystals with few anions or none in our tests, it missed measured formation enthalpies by 0.05 eV per atom and volumes by 1.5% on average. Its competing phases and elements may have used one too. Put on one zero, their energies agreed within 0.13 meV per atom in nine of ten, but about one magnetic run in fifty ended in another state."}, "notes": ["A learned potential took the relaxation's first steps, and DFT finished it. No distortion of lower symmetry was looked for, except any that an order of spins or orbitals brings, so the crystal may be unstable against one.", "The hull is built from a list of measured and predicted phases of these elements, in the same method. Most of those were relaxed by a learned potential and then loosely by DFT, which in a few left the potential's cell as it was.", "In our tests the cohesive energies of 22 transition metals missed by 0.4 eV per atom on average, and a compound carries its elements' errors in proportion.", "The states at the Fermi level are averaged over about 0.1 eV.", "A label such as Ru1 counts that element's sites, in the structure's order.", "The formation energy is relative to hcp Mg, hcp Ru and diamond Si.", "Our list of phases has no other structure of this formula, so none was compared."], "structure": {"cell": {"a": 2.942, "c": 9.137}, "sites": [["Mg", "1a", 0, 0, 0], ["Ru", "1d", 0.5, 0.5, 0.5], ["Ru", "2h", 0.5, 0.5, 0.1942], ["Si", "2g", 0, 0, 0.3339]], "relaxed_in": "r²SCAN", "before_relaxation": {"source": "a calculated one from the Alexandria database", "space_group": "P4/mmm", "cell": {"a": 2.973, "c": 9.191}, "sites": [["Mg", "1a", 0, 0, 0], ["Ru", "1d", 0.5, 0.5, 0.5], ["Ru", "2h", 0.5, 0.5, 0.1943], ["Si", "2g", 0, 0, 0.3331]]}}, "values": {"formation_energy_eV_per_atom": -0.497, "energy_above_hull_meV_per_atom": 33, "cohesive_energy_eV_per_atom": 5.49, "band_gap_eV": 0.0, "states_at_fermi_level_per_eV_per_atom": 0.68, "unenhanced_sommerfeld_coefficient_mJ_per_K2_per_mol_of_atoms": 1.6, "density_g_per_cm3": 8.06, "volume_Å3_per_atom": 13.18, "magnetic_order": "none", "dimensions_of_bonding": 3, "is_polar": false, "nearest_neighbours_Å": {"Ru–Si": 2.44, "Mg–Ru": 2.73}, "neighbours": {"Mg": "8 Ru at 2.73 Å, 4 Mg at 2.94 Å and 2 Si at 3.05 Å", "Ru1": "8 Si at 2.58 Å and 6 Ru (2 at 2.79 and 4 at 2.94 Å)", "Ru2": "4 Si at 2.44 Å, 4 Mg at 2.73 Å and 5 Ru (1 at 2.79 and 4 at 2.94 Å)", "Si": "8 Ru (4 at 2.44 and 4 at 2.58 Å), 5 Si (4 at 2.94 and 1 at 3.04 Å) and 1 Mg at 3.05 Å"}, "lowest_mixture_of_other_formulas": [{"formula": "MgRu4Si3", "space_group": "P4/mmm", "share_of_atoms": 0.889, "formation_energy_eV_per_atom": -0.582, "structure_is_from": "Alexandria"}, {"formula": "Mg3Ru2", "space_group": "P4_132", "share_of_atoms": 0.093, "formation_energy_eV_per_atom": -0.138, "structure_is_from": "the Materials Project"}, {"formula": "Ru", "share_of_atoms": 0.018}], "energy_above_that_mixture_meV_per_atom": 33}, "notes_on_the_results": {"notes": ["The relaxed crystal is itself among the listed phases, one from Alexandria.", "No lower state came from starting with parallel or opposed spins."]}, "run_times": {"relaxation_and_ground_state": ["The learned potential PET-MAD, first guess at the structure, which DFT may not use (6 atoms): 14 s on 4 vCPUs (Intel Xeon).", "r²SCAN single point, 13 runs: from 3 s (6 atoms, 400 k-points, light settings) to 16 s (12 atoms, 200 k-points, spin-polarised, light settings) on 4 vCPUs, summing to 1.7 min.", "r²SCAN relaxation (6 atoms, 486 k-points, 6 steps): 9 s on 4 vCPUs (Intel Xeon 6975P-C).", "r²SCAN relaxation (6 atoms, 1,152 k-points, 4 steps): 7 s on 16 vCPUs (Intel Xeon).", "r²SCAN single point with band energies (6 atoms, 588 k-points, bands at 247 k-points): 7 s on 4 vCPUs (Intel Xeon 6975P-C).", "Together these used 11 vCPU-minutes."]}}